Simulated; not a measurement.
{"formula": "MgSi23", "space_group": "Pm-3n", "property": "lattice thermal conductivity", "of": {"temperature_K": 600}, "method": {"name": "the phonons' Boltzmann equation with three-phonon, four-phonon and isotope scattering but none by electrons, and wave-like tunnelling between branches, on forces from r²SCAN", "program": "The DFT code, phono3py 4.13 and FourPhonon 1.3, with our own scripts for the force constants", "known_error": "In our test of r²SCAN near 300 K on 44 crystals that are bonded in three dimensions, it lay typically 13% above single crystals' measured values and 50% above polycrystals', and one in ten was off by a factor of 2. None of those was a metal or a magnet, or held hydrogen."}, "notes": ["The conductivity is a mean over directions, for the perfect lattice as it is at 0 K, whether or not that survives to this temperature.", "The force constants were fitted to the forces in 24 randomly displaced supercells, without the long-range forces of Born charges, which need a gap.", "In r²SCAN the crystal has no gap, or one of under 0.1 eV. Heat that electrons carry, which is most of a good metal's, is left out, and so is their scattering of phonons. In our test, InAs, InSb and black phosphorus, whose calculated gaps are under 0.1 eV, came within 13% of their measured conductivities. Cu, TiC and θ-TaN came within 15% of the lattice's part in published calculations that have that scattering, but W was 4 times as high. Al was about 2 to 3.5 times as high as published even without it. TiN, HfN, TaC and NbC, which were checked for their high values, were 4 to 9 times as high as published lattice parts.", "The strongest bonds set the cubic forces' share, which says little of a loosely held atom.", "The carriers' medians are weighted by the heat that each mode carries, and that of the free path needn't be the product of the other two. These medians follow whichever modes still carry the heat, so more scattering can raise them.", "Branches are counted from the lowest at each wavevector.", "The phonons' mesh has 125 wavevectors, and a listed mode's share of the heat is that of all its equivalent wavevectors together. The modes nearest Γ also stand for the longer waves that the mesh misses, so their shares, and those of the lowest frequencies, depend on the mesh. The four-phonon rates are sampled at random, so the lifetime and share of a mode that is scattered mostly that way can be far off.", "Tunnelling between branches is in the conductivity, and is left out of the shares of the heat and of the medians.", "The grains' walls are taken to scatter every phonon.", "An element's sites are numbered in the order in which the structure lists them.", "The heat capacity and the diffusivity too are the vibrations' alone.", "The supercells' electrons are smeared by 0.2 eV, which weakens any anomaly that comes from the Fermi surface.", "Wavevectors q are in the reciprocal axes of the conventional cell."], "caution": "The crystal's structure or ground state is in some doubt; see the notes after the results.", "values": {"conductivity_W_per_m_K": 4.3, "isotopically_pure_conductivity_W_per_m_K": 4.3, "conductivity_in_100_nm_grains_W_per_m_K": 2.9, "frequency_below_which_heat_is_carried_in_100_nm_grains_cm-1": {"50%": 126, "90%": 265}, "percent_of_heat_by_the_lowest_three_branches_in_100_nm_grains": 35, "lattice_thermal_diffusivity_mm2_per_s": 2.4, "isochoric_heat_capacity_MJ_per_m3_K": 1.78, "heat_carriers": {"median_free_path_nm": 40, "median_speed_km_per_s": 4.2, "median_lifetime_ps": 10, "percent_of_heat_capacity_that_carries_half_the_heat": 0.51}, "frequency_below_which_heat_is_carried_cm-1": {"50%": 65, "90%": 240}, "percent_of_heat_by_frequency_cm-1": {"0 to 50": 33, "50 to 100": 23, "100 to 150": 18, "150 to 200": 3, "200 to 250": 15, "250 to 300": 3, "300 to 350": 3, "over 350": 2}, "percent_of_heat_by_branch": {"1": 22, "2": 19, "3": 11, "4": 0, "5": 0, "6": 0, "7 to 144": 47}, "modes_that_carry_the_most_heat": [{"branch": 3, "at": "q = (1/5, 0, 0)", "equivalent_wavevectors": 6, "frequency_cm-1": 53, "speed_km_per_s": 7.7, "lifetime_ps": 19, "percent_of_heat": 10.3}, {"branch": 1, "at": "q = (1/5, 1/5, 0)", "equivalent_wavevectors": 12, "frequency_cm-1": 42, "speed_km_per_s": 4.2, "lifetime_ps": 33, "percent_of_heat": 9.4}, {"branch": 2, "at": "q = (1/5, 0, 0)", "equivalent_wavevectors": 6, "frequency_cm-1": 32, "speed_km_per_s": 4.7, "lifetime_ps": 40, "percent_of_heat": 8.4}, {"branch": 1, "at": "q = (1/5, 0, 0)", "equivalent_wavevectors": 6, "frequency_cm-1": 32, "speed_km_per_s": 4.7, "lifetime_ps": 40, "percent_of_heat": 8.4}, {"branch": 2, "at": "q = (1/5, 1/5, 0)", "equivalent_wavevectors": 12, "frequency_cm-1": 44, "speed_km_per_s": 4.5, "lifetime_ps": 21, "percent_of_heat": 6.6}, {"branch": 16, "at": "q = (2/5, 1/5, 1/5)", "equivalent_wavevectors": 24, "frequency_cm-1": 126, "speed_km_per_s": 3.8, "lifetime_ps": 10, "percent_of_heat": 3.7}, {"branch": 11, "at": "q = (2/5, 0, 0)", "equivalent_wavevectors": 6, "frequency_cm-1": 106, "speed_km_per_s": 6.7, "lifetime_ps": 10, "percent_of_heat": 3.0}, {"branch": 56, "at": "q = (2/5, 2/5, 1/5)", "equivalent_wavevectors": 24, "frequency_cm-1": 216, "speed_km_per_s": 5.4, "lifetime_ps": 4.5, "percent_of_heat": 2.8}], "heat_capacity_weighted_anharmonic_linewidth_percent_of_frequency": 2.3, "that_linewidth_without_four_phonon_scattering_percent": 1.2, "cubic_forces_at_classical_thermal_displacements_percent_of_harmonic": 24, "four_phonon_percent_of_heat_carrying_phonons_scattering": 21, "tunnelling_percent_of_conductivity": 13}, "structure": {"cell": {"a": 10.193}, "sites": [["Mg", "2a", 0, 0, 0], ["Si", "6c", 0.25, 0, 0.5], ["Si", "16i", 0.183, 0.183, 0.183], ["Si", "24k", 0, 0.3079, 0.117]], "relaxed_in": "r²SCAN", "starting_structure": "a calculated one from the Alexandria database"}, "ground_state": {"method": "r²SCAN", "program": "dft", "energy_above_hull_meV_per_atom": 128, "magnetic_order": "none"}, "notes_on_the_results": {"notes": ["The conductivity would be 40% higher without four-phonon scattering, and unchanged in the relaxation-time approximation.", "Our own correction for the longest sound waves, which phono3py's mesh samples poorly, gives 16% of the conductivity.", "Tunnelling isn't calculated again for the mean values without four-phonon scattering, with one isotope of each element and in grains, but is held at 0.57 W/(m K).", "By the fitted force constants, the lowest optical mode at Γ is 82 cm⁻¹, with 99% of its kinetic energy on Mg; and the lowest mode of the waves that double the cell, at X, is 71 cm⁻¹, moving the atoms mostly across the wavevector, with 63% of its kinetic energy on Si (32% on Si3 and 22% on Si2) and 37% on Mg.", "A separate calculation of its harmonic spectrum, by frozen waves, found no imaginary mode at its own wavevectors.", "The remaining notes are on the crystal's structure and ground state.", "The ground state's bands, in r²SCAN, touch or overlap only slightly, and that functional can close a real gap."]}, "run_times": {"this_property": ["Drawing of randomly displaced supercells: 2 s on 4 vCPUs (AMD EPYC).", "r²SCAN single point, 28 runs: from 40 s (192 atoms, 4 k-points) to 3.6 min (240 atoms, 12 k-points) on 16 vCPUs, summing to 60 min.", "phono3py and FourPhonon, phonon Boltzmann transport with three-phonon scattering and randomly sampled four-phonon processes, after a fit of force constants to given forces (48 atoms, 125 three-phonon q-points): 3.0 min on 16 vCPUs (Intel Xeon).", "Together these used 17 vCPU-hours."]}}